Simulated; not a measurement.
{"formula": "C4H14N2O10Te2V2", "space_group": "P-1", "property": "band gap", "method": {"name": "HSE06, without phonons or spin–orbit coupling, but for the values that name the coupling", "program": "dft"}, "notes": ["HSE06's band edges were sought on its k-mesh, at points where the ground state's bands lie at or near their edges, and where its own levels pointed to a narrower gap. So a place that symmetry doesn't fix is usually taken from those bands, and is only rough.", "Coordinates of k are in the reciprocal axes of the conventional cell."], "structure": {"cell": {"a": 5.602, "b": 6.364, "c": 9.428, "alpha": 84.09, "beta": 84.74, "gamma": 80.18}, "sites": [["N", "2i", 0.2008, 0.1706, 0.1644], ["H", "2i", 0.1192, 0.1401, 0.0764], ["H", "2i", 0.0819, 0.286, 0.2183], ["H", "2i", 0.2311, 0.0328, 0.2316], ["H", "2i", 0.2372, 0.4906, 0.9735], ["H", "2i", 0.3305, 0.5858, 0.1255], ["H", "2i", 0.4601, 0.7614, 0.7945], ["H", "2i", 0.4691, 0.8628, 0.9601], ["V", "2i", 0.1738, 0.2556, 0.7139], ["C", "2i", 0.3861, 0.4736, 0.0435], ["C", "2i", 0.4323, 0.2479, 0.114], ["O", "2i", 0.0319, 0.8283, 0.3905], ["O", "2i", 0.1218, 0.1526, 0.877], ["O", "2i", 0.1414, 0.5246, 0.7102], ["O", "2i", 0.3433, 0.4543, 0.4263], ["O", "2i", 0.4845, 0.1515, 0.6556], ["Te", "2i", 0.3226, 0.7194, 0.5063]], "relaxed_in": "r²SCAN+U+rVV10 (U = 1 eV on V)", "starting_structure": "a measured one from the Crystallography Open Database"}, "values": {"band_gap_eV": 4.18, "gap_type": "indirect", "valence_top_at": "near k = (0.4, 0.03, 0.18)", "conduction_bottom_at": "zone-boundary point k = (0.5, 0.5, 0)", "least_direct_gap_eV": 4.24, "least_direct_gap_at": "near k = (0.36, −0.03, 0.06)", "band_gap_with_spin_orbit_eV": 4.17}, "ground_state": {"method": "r²SCAN+U+rVV10", "program": "dft", "energy_above_hull_meV_per_atom": 170, "band_gap_eV": 3.25, "band_gap_with_spin_orbit_eV": 3.24, "magnetic_order": "none"}, "notes_on_the_results": {"notes": ["The gap with spin–orbit coupling is HSE06's, less the 0.01 eV that the coupling takes from the gap in r²SCAN on this structure."], "on_the_method": {"known_error": "In our tests on 35 oxides of early transition metals to which it gave over 4 eV, HSE06's gap was always wider than the measured one, mostly an edge of absorption, by 1.0 eV on average."}}, "run_times": {"this_property": ["HSE06 single point with band energies (34 atoms, 18 k-points, bands at 9 k-points): 38 s on 16 vCPUs (AMD EPYC).", "r²SCAN single point, 2 runs (34 atoms): 10 s (32 k-points) and 14 s (120 k-points) on 16 vCPUs (AMD EPYC).", "r²SCAN single point with band energies, 3 runs (34 atoms, 32 k-points): from 9 s (bands at 45 k-points) to 19 s (bands at 141 k-points) on 16 vCPUs (AMD EPYC), summing to 37 s.", "r²SCAN+SOC single point with band energies (34 atoms, 32 k-points, with a search for the band edges over many further k-points): 22 s on 16 vCPUs (AMD EPYC).", "Together these used 32 vCPU-minutes.", "Of these, the runs added for a hybrid functional (methods run: HSE06) used 10 vCPU-minutes.", "Of these, the runs added for a study of the band edges with spin–orbit coupling (methods run: r²SCAN, r²SCAN+SOC) used 22 vCPU-minutes.", "A calculation may also rest on runs that weren't added for it."]}}